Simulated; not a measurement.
{"formula": "Ba3Nb2O2(PO4)4", "space_group": "P-1", "property": "point defect", "of": {"defect": "C on O's site", "site": ["O", "2i", 0.0462, 0.1871, 0.2169]}, "method": {"name": "HSE06 supercell at one k-point, with the atoms held where r²SCAN left them after a search in PBEsol, and corrected for its size", "program": "VASP 6.6.1, with our DFT code for the band gap and the permittivities, and pydefect 0.10.1 for the correction", "known_error": "Only two deep acceptors' levels were checked, which were 0.06 and 0.13 eV deeper than measured."}, "notes": ["The remaining notes are on the crystal's structure and ground state.", "In a wide-gap oxide of Ti, V, Nb, Ta, Mo or W, the gap in r²SCAN is typically 0 to 15% below the measured edge of absorption, by our tests."], "caution": "Some of these results are doubtful; see the notes after them.", "structure": {"cell": {"a": 4.943, "b": 8.986, "c": 9.564, "alpha": 87.42, "beta": 79.97, "gamma": 78.92}, "sites": [["Ba", "1a", 0, 0, 0], ["Ba", "2i", 0.5056, 0.7706, 0.4067], ["Nb", "2i", 0.2339, 0.6162, 0.7714], ["P", "2i", 0.2034, 0.6306, 0.1396], ["P", "2i", 0.3188, 0.1232, 0.2793], ["O", "2i", 0.034, 0.7525, 0.2406], ["O", "2i", 0.0462, 0.1871, 0.2169], ["O", "2i", 0.0652, 0.4902, 0.1396], ["O", "2i", 0.249, 0.0676, 0.4304], ["O", "2i", 0.232, 0.5691, 0.5956], ["O", "2i", 0.2558, 0.6919, 0.9878], ["O", "2i", 0.4677, 0.2608, 0.2865], ["O", "2i", 0.4881, 0.5718, 0.1913], ["O", "2i", 0.4935, 0.0011, 0.1797]], "relaxed_in": "r²SCAN", "starting_structure": "a measured one from the Crystallography Open Database"}, "values": {"host_band_gap_eV": 4.89, "stable_charges": [4, 3, 2, 1, 0, -1, -2], "further_charges_may_be_stable": true, "transition_levels": [{"charges": "+4/+3", "above_valence_band_eV": 1.98, "below_conduction_band_eV": 2.91}, {"charges": "+3/+2", "above_valence_band_eV": 2.25, "below_conduction_band_eV": 2.65}, {"charges": "+2/+1", "above_valence_band_eV": 2.76, "below_conduction_band_eV": 2.13}, {"charges": "+1/0", "above_valence_band_eV": 3.24, "below_conduction_band_eV": 1.66}, {"charges": "0/-1", "above_valence_band_eV": 3.53, "below_conduction_band_eV": 1.36}, {"charges": "-1/-2", "above_valence_band_eV": 3.75, "below_conduction_band_eV": 1.15}]}, "ground_state": {"method": "r²SCAN", "program": "our DFT code", "energy_above_hull_meV_per_atom": 0, "magnetic_order": "none"}, "notes_on_the_results": {"notes": ["Charges from +4 to −2 were calculated, in a supercell of 81 atoms whose images lie 11.1 Å apart. There, at one mean-value k-point, away from Γ, VASP relaxed 28 defect structures with PBEsol, and then, with r²SCAN, the best at each charge that the defect held. A relaxation stops, often at its first step in the second functional, once it is predicted to gain under 4 meV more in the first or 8 meV in the second, and that gain is counted. One that runs out of steps may have up to 50 meV left. The size correction (after Kumagai and Oba) uses a static permittivity of 8.2 to 12.4 by axis. Of three sites it is on the one that is lowest at a charge of −2, by 0.25 and 0.83 eV in PBEsol. Its other charges were started only there, and on another site its levels may differ. Of the nine sites that O has, only three were calculated.", "VASP then ran HSE06 on seven of the defect's structures and on the perfect cell, with the atoms held. Those are the states that were stable in r²SCAN or might become so, and the hybrid hasn't tested any other charge. The valence-band top is the perfect cell's highest level, moved by r²SCAN's step from its k-point to the true top, and the gap of 4.9 eV is HSE06's by our DFT code.", "As the Fermi level rises through the gap, the defect's charge goes from +4 to +3, then +2, then +1, then 0, then −1, then −2. (+4/+3) lies 1.98 eV above the valence-band top and 2.91 eV below the conduction-band bottom. (+3/+2) lies 2.25 eV above the valence-band top and 2.65 eV below the conduction-band bottom. (+2/+1) lies 2.76 eV above the valence-band top and 2.13 eV below the conduction-band bottom. (+1/0) lies 3.24 eV above the valence-band top and 1.66 eV below the conduction-band bottom. (0/−1) lies 3.53 eV above the valence-band top and 1.36 eV below the conduction-band bottom. (−1/−2) lies 3.75 eV above the valence-band top and 1.15 eV below the conduction-band bottom.", "Counting from the valence-band top, the study from r²SCAN's energies, in the same gap, has (+4/+2) at 2.11 eV; (+2/+1) at 2.74 eV; (+1/−1) at 3.21 eV; (−1/−2) at 3.79 eV.", "At a charge of −2, it has 1 P at 1.66 Å and 1 Nb at 1.88 Å, where O had 1 P at 1.57 Å and 1 Nb at 2.02 Å, and lies 0.5 Å off the site. At a charge of −1, with one unpaired electron and 59% of the atoms' spin on one C, it has 1 P at 1.69 Å and 1 Nb at 1.98 Å, where O had 1 P at 1.57 Å and 1 Nb at 2.02 Å, and lies 0.4 Å off the site. At a charge of 0, it has 1 O at 1.41 Å, 1 P at 1.73 Å and 1 Nb at 1.89 Å, where O had 1 P at 1.57 Å and 1 Nb at 2.02 Å, and lies 1.0 Å off the site, and 6 O atoms have moved 0.6 to 0.7 Å off their sites. At a charge of +1, with one unpaired electron and 85% of the atoms' spin on one Nb, one C and one O, it has 1 O at 1.30 Å and 1 Nb at 1.98 Å, where O had 1 P at 1.57 Å and 1 Nb at 2.02 Å (of which 1 P is now 1.77 Å away), and lies 1.1 Å off the site, and 2 O atoms have moved 0.6 to 0.8 Å off their sites. At a charge of +2, it has 1 O at 1.22 Å and 1 Nb at 2.14 Å, where O had 1 P at 1.57 Å and 1 Nb at 2.02 Å (of which 1 P is now 1.84 Å away), and lies 1.6 Å off the site, and one O atom has moved 1.4 Å towards the defect's site.", "At a charge of +3, HSE06 leaves a force of 0.8 eV/Å, net of any in the perfect cell, on an atom, so that state might gain up to some tenths of an eV by relaxing.", "At a charge of +4 at least one starting structure didn't settle, or rearranged the whole cell, and is left out.", "No charge more positive than +4 was calculated, though it may reach one, so a level may be missing. Only the nearest neighbours are listed, so longer bonds may be left out.", "The charge −1 is stable by only 0.11 eV, which is within this method's error, so it may not be stable at all. In the study in r²SCAN, the last electron at a charge of −2 is bound hardly more deeply, if at all, than one that traps itself in the perfect crystal, which gains 0.99 eV with its self-interaction avoided. So it may belong or pass to the host, and that charge may not be stable. In such a compound of Nb, HSE06's gap may be too wide as well as too narrow, and the levels' depths err with it."]}, "run_times": {"this_property": ["Our DFT code, r²SCAN single point (27 atoms, 24 k-points): 17 s on 4 vCPUs (AMD EPYC).", "Our DFT code, HSE06 single point with band energies (27 atoms, 16 k-points, bands at 1 k-point): 2.6 min on 16 vCPUs (AMD EPYC).", "Our DFT code, r²SCAN single point with band energies (27 atoms, 54 k-points, bands at 4 k-points): 11 s on 16 vCPUs (AMD EPYC).", "Our DFT code, r²SCAN DFPT Γ-point phonons, permittivity and Born charges with their ground state (27 atoms, 24 k-points, further k-points of its own for the field's response): 68 s on 16 vCPUs (AMD EPYC).", "pydefect, finite-size charge corrections, 39 runs: 2 to 3 s each on 4 vCPUs, summing to 90 s.", "Its runs, timed or not, include those on the perfect crystal, and the semilocal search for the defect's structures."]}}